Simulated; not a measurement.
{"formula": "SrTcBr6", "space_group": "C2/m", "property": "one free layer's structure and bands, and the energy to peel it off the crystal", "method": {"name": "r²SCAN+rVV10, with HSE06 for the gap that is marked so", "program": "dft", "known_error": "Layers with moments or a Hubbard U are all but untested against measurement, and in our tests of r²SCAN+rVV10 on others its exfoliation energies lay within the wide scatter of measurements for three crystals and 35% under the one measurement for a fourth, the gaps of 11 monolayers were on average a fifth narrower than tunnelling spectra give on a substrate (which itself narrows them), and the ionisation energies of three dichalcogenides were within 0.15 eV of the usual values on a substrate, so that with the narrow gaps their affinities came out 0.4 to 0.6 eV too large, while wide-gap BN's ionisation energy was 1.5 eV too small. Those tests were all without HSE06."}, "notes": ["The gap is called direct or indirect in the zone of the layer's magnetic cell.", "Here k is in the reciprocal vectors of the layer's cell.", "The layer's values leave out spin–orbit coupling.", "The free layer keeps the order of spins that it has within the crystal, and no other was tried.", "The shortest contact between the crystal's layers is Br–Br.", "The layer was relaxed with about 14 Å of vacuum between its images, keeping its symmetry, and wasn't tested for distortions or unstable vibrations. Its cell is converged to about 0.3% by its stress, with any steps made between relaxations in fixed cells.", "The space group and the ground state are the bulk crystal's, as are the sizes of the errors in the later notes, though their warnings about the method hold for the layer too.", "The remaining notes are on the crystal's structure and ground state.", "Without a U, the gap in r²SCAN+rVV10 of a compound with moments on an open d shell can be several times too narrow.", "r²SCAN+rVV10 can choose the wrong magnetic order, or give one to a crystal that really has none."], "caution": "Some of these results are doubtful; see the notes after them.", "values": {"exfoliation_energy_meV_per_Å2": 14.0, "exfoliation_energy_meV_per_atom": 80, "layer_band_gap_eV": 1.85, "layer_gap_is_direct": null, "layer_least_direct_gap_eV": 1.85, "layer_least_direct_gap_at": "k = (0.5, 0)", "layer_band_gap_hse06_eV": 2.76, "layer_ionisation_energy_eV": 7.07, "layer_electron_affinity_eV": 5.22, "layer_magnetic_order": "antiferromagnetic", "layer_thickness_between_outermost_nuclei_Å": 3.67, "layer_strain_when_freed_percent": {"least": -3.4, "greatest": 3.9}, "layer_spacing_in_the_crystal_Å": 5.54, "shortest_contact_between_layers_Å": 3.76}, "structure": {"free_layer": {"layer_group_in_its_standard_setting": "p112/m", "cell": {"a": 6.903, "b": 13.592, "gamma": 102.91}, "columns": ["element", "x", "y", "height_Å", "moment_within_its_sphere_μB"], "atoms": [["Sr", 0.0, 0.0, 0.0, 0.0], ["Sr", 0.5, 0.5, 0.0, 0.0], ["Tc", 0.25, 0.75, 0.0, -2.17], ["Tc", 0.75, 0.25, 0.0, 2.17], ["Br", 0.1391, 0.8532, -1.835, -0.03], ["Br", 0.3609, 0.6468, -1.835, -0.03], ["Br", 0.6391, 0.3532, -1.835, 0.03], ["Br", 0.8609, 0.1468, -1.835, 0.03], ["Br", 0.0858, 0.3671, 0.0, 0.04], ["Br", 0.4142, 0.1329, 0.0, 0.04], ["Br", 0.5858, 0.8671, 0.0, -0.04], ["Br", 0.9142, 0.6329, 0.0, -0.04], ["Br", 0.1391, 0.8532, 1.835, -0.03], ["Br", 0.3609, 0.6468, 1.835, -0.03], ["Br", 0.6391, 0.3532, 1.835, 0.03], ["Br", 0.8609, 0.1468, 1.835, 0.03]], "relaxed_in": "r²SCAN+rVV10"}, "bulk_crystal": {"cell": {"a": 7.127, "b": 11.078, "c": 6.644, "beta": 105.92}, "sites": [["Sr", "2a", 0, 0, 0], ["Tc", "2d", 0, 0.5, 0.5], ["Br", "4i", 0.2455, 0, 0.6934], ["Br", "8j", 0.1837, 0.3356, 0.738]], "relaxed_in": "r²SCAN+rVV10", "starting_structure": "a calculated one from the Alexandria database"}}, "ground_state": {"method": "r²SCAN+rVV10", "program": "dft", "energy_above_hull_meV_per_atom": 62, "magnetic_order": "antiferromagnetic"}, "notes_on_the_results": {"notes": ["The layer's gap comes out indirect, with its valence top at k = (0.5, 0) and its conduction bottom at Γ, but by under 0.1 eV, too little for the method to settle.", "In HSE06, by the DFT code, at the same positions and without spin–orbit coupling, the layer's gap is 2.76 eV. The crystal's gap in HSE06 is 2.50 eV.", "The cell given is the layer's magnetic one, with 2 times the area of its chemical cell."]}, "run_times": {"this_property": ["r²SCAN+rVV10 single point, 9 runs (16 atoms, spin-polarised): from 9 s (40 k-points) to 28 s (8 k-points, cell with vacuum) on 16 vCPUs, summing to 3.0 min.", "r²SCAN+rVV10 relaxation in a fixed cell, 7 runs (16 atoms, 8 k-points, spin-polarised, cell with vacuum): from 27 s (4 steps) to 52 s (6 steps) on 16 vCPUs (Intel Xeon), summing to 4.3 min.", "r²SCAN+rVV10 single point with band energies, 2 runs (16 atoms, 8 k-points, spin-polarised, cell with vacuum): 59 s (bands at 33 k-points) and 2.0 min (bands at 51 k-points) on 16 vCPUs (Intel Xeon).", "HSE06 single point with band energies (16 atoms, 3 k-points, bands at 7 k-points, spin-polarised, cell with vacuum): 87 s on 32 vCPUs (Intel Xeon).", "HSE06 single point with band energies (16 atoms, 18 k-points, bands at 5 k-points, spin-polarised): 74 s on 16 vCPUs (Intel Xeon).", "Together these used 3.9 vCPU-hours."]}}